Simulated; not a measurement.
{"material": "amorphous Ca₀.₇Si₀.₃O₁.₃ on Ga₂AsP", "family": "amorphous insulators on silicon, germanium and other cubic channels", "design": {"channel": "Ga2AsP", "host": "Ca", "guest": "Si", "share": 0.3, "nitrogen": 0}, "what": "one periodic stack of amorphous Ca₀.₇Si₀.₃O₁.₃ and Ga₂AsP(001), with two interfaces", "formula": "Ca42Ga48As20O90P20Si18", "method": "A stack is periodic, with two abrupt interfaces on Ga₂AsP(001), and has no native oxide, interlayer, hydrogen or fixed charge. Both of the channel's faces end in Ga. The insulator has just enough extra anions to take the electrons of the faces' cut bonds. The channel is an unstrained, ordered cell of eight atoms, and not a random alloy. The insulator was melted and quenched between the faces by the learned potential PET-MAD, with every mass set to 25 u, under restraints that keep the channel whole, its back bonds free of anions, the anions apart and the film unpolarised. Then r²SCAN relaxed it for up to about eight steps at one k-point, with the channel's inner planes held, and lined up the two sides by the potentials at their atoms. The insulator's edges are medians over 6 cells of the glass alone, which PET-MAD quenched and r²SCAN relaxed. They are from PBE0 with 1/ε∞ of exact exchange, in one snapshot of PET-MAD's zero-point and 300 K vibrations. The channel's edges are HSE06's at r²SCAN's lattice, with the valence edge raised as spin–orbit coupling raises r²SCAN's. The code is our DFT code, but for the channel's lattice and spin–orbit shift and the glass's ε∞, which are VASP's.", "check_against_measurements": {"summary": "This method failed its check, against internal photoemission from one group on 12 channels and photoemission from seven groups on silicon. Between channels, a change in the insulator's conduction edge over the channel's valence edge was 0.68 eV off (root mean square), where 0.5 was allowed and predicting no change gives 0.70. A change of insulator was 0.69 eV off for electrons, against 0.64, and 0.87 for holes, against 0.92. Without silica, both were about twice as far off as predicting no change. Against internal photoemission, the conduction edges of insulators other than silica lay 0.5 eV too low on silicon, on average, and 0.5 eV too high on germanium. Barriers for holes were 0.7 eV too high on average, and Al₂O₃'s and HfO₂'s on silicon 0.9 to 2.3 eV too high. Nine of the alloy channels weren't compared, SiGe among them. The channel's gap, which the barrier for electrons subtracts, is unchecked, as are the density, the permittivity and the bonds.", "properties": {}}, "caveats": ["The potential feels no long-range field, and it sets where the ions near the interface end up, and so the interface's dipole. Melting eight pairs again in r²SCAN moved their mean barriers by up to 0.7 eV, and the standard errors leave that out.", "A stack has a gap if r²SCAN gives it over 0.3 eV at its one k-point. The others are averaged in, and the mean is unsound if they are the majority.", "By our own rule, a cell is partly crystallised if its cations' strongest Bragg peak is over half a perfect crystal's. Glassy ones have 0.15 to 0.4 of it, and some lie between.", "The hybrid's gaps of these glasses can miss those of real films by about 2 eV either way. Silica's is 9.9 eV against a measured 8.9 (Afanas'ev and Stesmans, 2000)."], "this_stack": {"electron_barrier_ev": 1.385, "hole_barrier_ev": 3.137, "r2scan_gap_at_one_k_point_ev": 1.857}, "mean_of_all_stacks": {"electron_barrier_ev": 1.758, "hole_barrier_ev": 2.765, "percent_with_a_gap": 100.0}, "partly_crystallised": false, "strongest_bragg_peak_of_the_cations": 0.144, "mean_atom_of_the_channel_faces": {"bonds_to_insulator_anions": 1.938, "bonds_to_insulator_cations": 0.062, "bonds_along_the_face": 0.0, "share_with_under_four_bonds": 0.062}, "largest_force_left_ev_angstrom": 0.157, "quench_ps": 13.8, "structure_from_learned_potential": {"lattice_angstrom": [[11.115, 0.0, 0.0], [0.0, 11.115, 0.0], [0.0, 0.0, 34.588]], "sites_fractional": [["Ga", 0.9829, 0.975, 0.3947], ["Ga", 0.2992, 0.2812, 0.4065], ["Ga", 0.9999, 0.4597, 0.4011], ["Ga", 0.2588, 0.7597, 0.3981], ["Ga", 0.4761, 0.9574, 0.4095], ["Ga", 0.76, 0.2711, 0.406], ["Ga", 0.5079, 0.5049, 0.3992], ["Ga", 0.7262, 0.7064, 0.4006], ["P", 0.1401, 0.363, 0.362], ["As", 0.3878, 0.1203, 0.3679], ["P", 0.1257, 0.8732, 0.3592], ["As", 0.3768, 0.6259, 0.3587], ["P", 0.6282, 0.3719, 0.3626], ["As", 0.8712, 0.1288, 0.3627], ["P", 0.6247, 0.8667, 0.3662], ["As", 0.8852, 0.6139, 0.3631], ["Ga", 0.0081, 0.2473, 0.3215], ["Ga", 0.2494, 0.0076, 0.3228], ["Ga", 0.0009, 0.7466, 0.3209], ["Ga", 0.2448, 0.4995, 0.3212], ["Ga", 0.5057, 0.2473, 0.3229], ["Ga", 0.7419, 0.997, 0.323], ["Ga", 0.5064, 0.7514, 0.3212], ["Ga", 0.7477, 0.4985, 0.322], ["P", 0.125, 0.125, 0.2812], ["As", 0.375, 0.375, 0.2812], ["P", 0.125, 0.625, 0.2812], ["As", 0.375, 0.875, 0.2812], ["P", 0.625, 0.125, 0.2812], ["As", 0.875, 0.375, 0.2812], ["P", 0.625, 0.625, 0.2812], ["As", 0.875, 0.875, 0.2812], ["Ga", 0.0044, 0.0, 0.241], ["Ga", 0.2456, 0.25, 0.241], ["Ga", 0.0044, 0.5, 0.241], ["Ga", 0.2456, 0.75, 0.241], ["Ga", 0.5044, 0.0, 0.241], ["Ga", 0.7456, 0.25, 0.241], ["Ga", 0.5044, 0.5, 0.241], ["Ga", 0.7456, 0.75, 0.241], ["P", 0.125, 0.375, 0.2009], ["As", 0.375, 0.125, 0.2009], ["P", 0.125, 0.875, 0.2009], ["As", 0.375, 0.625, 0.2009], ["P", 0.625, 0.375, 0.2009], ["As", 0.875, 0.125, 0.2009], ["P", 0.625, 0.875, 0.2009], ["As", 0.875, 0.625, 0.2009], ["Ga", 0.0044, 0.25, 0.1607], ["Ga", 0.2456, 0.0, 0.1607], ["Ga", 0.0044, 0.75, 0.1607], ["Ga", 0.2456, 0.5, 0.1607], ["Ga", 0.5044, 0.25, 0.1607], ["Ga", 0.7456, 0.0, 0.1607], ["Ga", 0.5044, 0.75, 0.1607], ["Ga", 0.7456, 0.5, 0.1607], ["P", 0.125, 0.125, 0.1205], ["As", 0.375, 0.375, 0.1205], ["P", 0.125, 0.625, 0.1205], ["As", 0.375, 0.875, 0.1205], ["P", 0.625, 0.125, 0.1205], ["As", 0.875, 0.375, 0.1205], ["P", 0.625, 0.625, 0.1205], ["As", 0.875, 0.875, 0.1205], ["Ga", 0.0031, 0.0026, 0.0814], ["Ga", 0.2502, 0.2467, 0.0818], ["Ga", 0.0076, 0.5023, 0.0806], ["Ga", 0.2462, 0.7455, 0.0795], ["Ga", 0.5086, 0.9979, 0.0797], ["Ga", 0.7428, 0.2516, 0.0793], ["Ga", 0.506, 0.5009, 0.0786], ["Ga", 0.7444, 0.7527, 0.0781], ["P", 0.14, 0.3823, 0.0443], ["As", 0.3801, 0.1236, 0.0405], ["P", 0.1179, 0.8717, 0.041], ["As", 0.3805, 0.6301, 0.0378], ["P", 0.624, 0.373, 0.0355], ["As", 0.8845, 0.1364, 0.0422], ["P", 0.6249, 0.8821, 0.0357], ["As", 0.8812, 0.6278, 0.0379], ["Ga", 0.0332, 0.2523, 0.0049], ["Ga", 0.2346, 0.006, 0.0053], ["Ga", 0.9704, 0.787, 0.997], ["Ga", 0.2745, 0.4772, 0.0004], ["Ga", 0.4766, 0.2674, 0.9966], ["Ga", 0.7662, 0.0079, 0.0016], ["Ga", 0.5158, 0.742, 0.9939], ["Ga", 0.7411, 0.514, 0.9986], ["Si", 0.4453, 0.9706, 0.4992], ["O", 0.995, 0.3442, 0.9649], ["O", 0.4596, 0.0898, 0.8402], ["Ca", 0.8062, 0.7493, 0.6566], ["Ca", 0.1618, 0.4609, 0.5557], ["Si", 0.496, 0.9814, 0.8093], ["Ca", 0.1117, 0.8404, 0.7163], ["O", 0.4293, 0.8273, 0.5083], ["O", 0.8642, 0.3888, 0.4215], ["O", 0.0503, 0.8637, 0.5949], ["Ca", 0.8932, 0.3976, 0.8208], ["Ca", 0.4331, 0.1866, 0.5703], ["Ca", 0.0546, 0.9175, 0.8104], ["O", 0.701, 0.7374, 0.8794], ["O", 0.987, 0.3284, 0.59], ["O", 0.1597, 0.7801, 0.7769], ["Ca", 0.2773, 0.1612, 0.9343], ["O", 0.9924, 0.0815, 0.6219], ["Si", 0.4109, 0.2278, 0.8397], ["O", 0.8713, 0.9062, 0.9762], ["Si", 0.034, 0.9447, 0.6332], ["O", 0.0936, 0.1328, 0.5052], ["O", 0.0903, 0.1487, 0.9096], ["Si", 0.0961, 0.578, 0.8576], ["O", 0.3937, 0.3374, 0.7189], ["O", 0.236, 0.605, 0.5169], ["O", 0.6148, 0.4097, 0.729], ["O", 0.3447, 0.2635, 0.7993], ["O", 0.6035, 0.6197, 0.4262], ["O", 0.1721, 0.9526, 0.6537], ["O", 0.3931, 0.4098, 0.4243], ["O", 0.0276, 0.4959, 0.8904], ["O", 0.3694, 0.0371, 0.6824], ["O", 0.7505, 0.6424, 0.5969], ["O", 0.0163, 0.4505, 0.681], ["O", 0.7252, 0.9265, 0.7376], ["Ca", 0.2454, 0.5101, 0.4599], ["O", 0.4663, 0.5227, 0.6798], ["Ca", 0.3943, 0.6558, 0.5537], ["O", 0.6318, 0.0266, 0.9034], ["O", 0.7301, 0.4401, 0.861], ["O", 0.3261, 0.2675, 0.8755], ["Si", 0.7702, 0.9419, 0.781], ["Si", 0.6273, 0.1395, 0.9321], ["O", 0.7538, 0.6283, 0.5206], ["O", 0.5496, 0.3128, 0.6588], ["O", 0.742, 0.5622, 0.678], ["Ca", 0.6233, 0.7449, 0.4835], ["O", 0.8029, 0.5025, 0.9492], ["Ca", 0.9849, 0.6571, 0.7814], ["O", 0.6029, 0.1557, 0.6038], ["O", 0.1761, 0.6435, 0.6794], ["O", 0.3501, 0.867, 0.4252], ["Ca", 0.9229, 0.5759, 0.4806], ["Ca", 0.6005, 0.6351, 0.719], ["O", 0.0605, 0.4593, 0.4499], ["Ca", 0.2518, 0.7534, 0.9413], ["O", 0.4456, 0.0099, 0.767], ["Si", 0.9683, 0.1384, 0.7591], ["O", 0.1322, 0.1289, 0.9878], ["Ca", 0.1141, 0.1463, 0.571], ["Ca", 0.2023, 0.7919, 0.488], ["O", 0.2343, 0.238, 0.4539], ["Ca", 0.5473, 0.632, 0.6303], ["O", 0.5191, 0.0463, 0.5318], ["Ca", 0.8939, 0.7875, 0.892], ["Ca", 0.8047, 0.1054, 0.5924], ["O", 0.8395, 0.8279, 0.7996], ["O", 0.9192, 0.2207, 0.8618], ["O", 0.0724, 0.0365, 0.7529], ["Ca", 0.0021, 0.2497, 0.6633], ["Si", 0.5106, 0.392, 0.6966], ["Ca", 0.3305, 0.7097, 0.8063], ["Ca", 0.8463, 0.4768, 0.6303], ["Si", 0.2315, 0.1669, 0.495], ["O", 0.7817, 0.2452, 0.6456], ["O", 0.6271, 0.6258, 0.9856], ["O", 0.6713, 0.253, 0.9018], ["O", 0.498, 0.1746, 0.9505], ["Ca", 0.0379, 0.9936, 0.9466], ["O", 0.2221, 0.5583, 0.9574], ["O", 0.7633, 0.1924, 0.4511], ["Ca", 0.3104, 0.1566, 0.7353], ["Ca", 0.7608, 0.0881, 0.8564], ["Si", 0.8868, 0.8462, 0.4735], ["O", 0.7889, 0.9028, 0.5037], ["O", 0.9079, 0.1788, 0.7183], ["Ca", 0.155, 0.2931, 0.8228], ["Si", 0.0197, 0.1142, 0.8709], ["O", 0.0242, 0.7054, 0.85], ["O", 0.8175, 0.5359, 0.7818], ["Ca", 0.8143, 0.0301, 0.6886], ["O", 0.539, 0.3094, 0.839], ["O", 0.5352, 0.9834, 0.4603], ["Si", 0.6397, 0.2028, 0.6468], ["O", 0.5631, 0.5492, 0.5623], ["Ca", 0.6911, 0.6507, 0.8185], ["O", 0.9852, 0.7706, 0.4985], ["Ca", 0.5336, 0.949, 0.7103], ["Si", 0.0341, 0.5996, 0.6788], ["Ca", 0.0184, 0.54, 0.9545], ["O", 0.9764, 0.6369, 0.6372], ["O", 0.9675, 0.417, 0.5206], ["O", 0.4632, 0.758, 0.9431], ["O", 0.0836, 0.4956, 0.8177], ["O", 0.0012, 0.2622, 0.7815], ["Ca", 0.3248, 0.4583, 0.9092], ["O", 0.9714, 0.6668, 0.7155], ["Si", 0.2616, 0.0776, 0.6538], ["Ca", 0.6454, 0.5998, 0.9224], ["O", 0.2404, 0.6037, 0.8667], ["Ca", 0.5616, 0.9224, 0.6183], ["O", 0.2499, 0.9549, 0.9541], ["O", 0.274, 0.2511, 0.5322], ["O", 0.2678, 0.5377, 0.6033], ["O", 0.0353, 0.758, 0.9477], ["Ca", 0.2199, 0.7346, 0.6208], ["O", 0.7286, 0.1273, 0.965], ["O", 0.7635, 0.9144, 0.6051], ["O", 0.1125, 0.0948, 0.8359], ["O", 0.3536, 0.3542, 0.9729], ["O", 0.9511, 0.9416, 0.4444], ["O", 0.8447, 0.2157, 0.5374], ["O", 0.8057, 0.7482, 0.4478], ["O", 0.956, 0.8949, 0.6695], ["O", 0.8609, 0.062, 0.7869], ["Ca", 0.5421, 0.8562, 0.8914], ["O", 0.9409, 0.9882, 0.8784], ["O", 0.7775, 0.4305, 0.5669], ["O", 0.2888, 0.1084, 0.6085], ["O", 0.3124, 0.0386, 0.4939], ["Ca", 0.8684, 0.7983, 0.5635], ["O", 0.1941, 0.1917, 0.6744], ["O", 0.5242, 0.4521, 0.9003], ["Ca", 0.9589, 0.2676, 0.472], ["Ca", 0.4848, 0.4145, 0.7788], ["O", 0.6507, 0.9816, 0.8093], ["O", 0.4193, 0.7722, 0.6052], ["Ca", 0.8233, 0.4464, 0.7236], ["Si", 0.8931, 0.3448, 0.5534], ["O", 0.6277, 0.0853, 0.6743], ["Ca", 0.6984, 0.0854, 0.4969], ["Si", 0.7066, 0.5631, 0.5597], ["O", 0.5075, 0.6128, 0.7838], ["O", 0.182, 0.6834, 0.4364], ["Ca", 0.2693, 0.4655, 0.6638], ["Ca", 0.8774, 0.3432, 0.9156], ["O", 0.455, 0.8583, 0.8302], ["Si", 0.6141, 0.3689, 0.8763], ["O", 0.5986, 0.7909, 0.6728]]}, "structure_after_r2scan": {"lattice_angstrom": [[11.115, 0.0, 0.0], [0.0, 11.115, 0.0], [0.0, 0.0, 34.588]], "sites_fractional": [["Ga", 0.9796, 0.9779, 0.3948], ["Ga", 0.2942, 0.2859, 0.4066], ["Ga", 0.9942, 0.4642, 0.4014], ["Ga", 0.2547, 0.7635, 0.3979], ["Ga", 0.4731, 0.9612, 0.4081], ["Ga", 0.7547, 0.2703, 0.4046], ["Ga", 0.5028, 0.5076, 0.3995], ["Ga", 0.721, 0.7088, 0.4007], ["P", 0.1374, 0.3674, 0.3625], ["As", 0.3849, 0.125, 0.3678], ["P", 0.1222, 0.8763, 0.359], ["As", 0.3738, 0.6289, 0.3589], ["P", 0.6238, 0.3749, 0.3623], ["As", 0.8697, 0.1306, 0.3622], ["P", 0.6228, 0.869, 0.3659], ["As", 0.8813, 0.6175, 0.3634], ["Ga", 0.0091, 0.2485, 0.3217], ["Ga", 0.2489, 0.0087, 0.3227], ["Ga", 0.0005, 0.7471, 0.3208], ["Ga", 0.2447, 0.5003, 0.3212], ["Ga", 0.5048, 0.248, 0.3226], ["Ga", 0.7422, 0.997, 0.3227], ["Ga", 0.5062, 0.7514, 0.3211], ["Ga", 0.7468, 0.499, 0.322], ["P", 0.125, 0.125, 0.2812], ["As", 0.375, 0.375, 0.2812], ["P", 0.125, 0.625, 0.2812], ["As", 0.375, 0.875, 0.2812], ["P", 0.625, 0.125, 0.2812], ["As", 0.875, 0.375, 0.2812], ["P", 0.625, 0.625, 0.2812], ["As", 0.875, 0.875, 0.2812], ["Ga", 0.0044, 0.0, 0.241], ["Ga", 0.2456, 0.25, 0.241], ["Ga", 0.0044, 0.5, 0.241], ["Ga", 0.2456, 0.75, 0.241], ["Ga", 0.5044, 0.0, 0.241], ["Ga", 0.7456, 0.25, 0.241], ["Ga", 0.5044, 0.5, 0.241], ["Ga", 0.7456, 0.75, 0.241], ["P", 0.125, 0.375, 0.2009], ["As", 0.375, 0.125, 0.2009], ["P", 0.125, 0.875, 0.2009], ["As", 0.375, 0.625, 0.2009], ["P", 0.625, 0.375, 0.2009], ["As", 0.875, 0.125, 0.2009], ["P", 0.625, 0.875, 0.2009], ["As", 0.875, 0.625, 0.2009], ["Ga", 0.0044, 0.25, 0.1607], ["Ga", 0.2456, 0.0, 0.1607], ["Ga", 0.0044, 0.75, 0.1607], ["Ga", 0.2456, 0.5, 0.1607], ["Ga", 0.5044, 0.25, 0.1607], ["Ga", 0.7456, 0.0, 0.1607], ["Ga", 0.5044, 0.75, 0.1607], ["Ga", 0.7456, 0.5, 0.1607], ["P", 0.125, 0.125, 0.1205], ["As", 0.375, 0.375, 0.1205], ["P", 0.125, 0.625, 0.1205], ["As", 0.375, 0.875, 0.1205], ["P", 0.625, 0.125, 0.1205], ["As", 0.875, 0.375, 0.1205], ["P", 0.625, 0.625, 0.1205], ["As", 0.875, 0.875, 0.1205], ["Ga", 0.0012, 0.0039, 0.0806], ["Ga", 0.2501, 0.245, 0.0824], ["Ga", 0.004, 0.5042, 0.0809], ["Ga", 0.2441, 0.747, 0.0793], ["Ga", 0.5071, 0.9987, 0.0796], ["Ga", 0.739, 0.2536, 0.0791], ["Ga", 0.5036, 0.5021, 0.0782], ["Ga", 0.7424, 0.7525, 0.0776], ["P", 0.1367, 0.3808, 0.0466], ["As", 0.3715, 0.1181, 0.0404], ["P", 0.1115, 0.8677, 0.041], ["As", 0.3744, 0.6275, 0.037], ["P", 0.6149, 0.3707, 0.0345], ["As", 0.8788, 0.1388, 0.0411], ["P", 0.62, 0.8811, 0.0353], ["As", 0.8745, 0.6225, 0.0373], ["Ga", 0.0349, 0.2534, 0.006], ["Ga", 0.2256, 0.0003, 0.0038], ["Ga", 0.9629, 0.7801, 0.9969], ["Ga", 0.2582, 0.4766, 0.0004], ["Ga", 0.4585, 0.2651, 0.9968], ["Ga", 0.7591, 0.0082, 0.0013], ["Ga", 0.5107, 0.7385, 0.9934], ["Ga", 0.733, 0.5107, 0.9971], ["Si", 0.4323, 0.9738, 0.4979], ["O", 0.9983, 0.3532, 0.9669], ["O", 0.4325, 0.0855, 0.8393], ["Ca", 0.7817, 0.7517, 0.6578], ["Ca", 0.149, 0.4585, 0.5551], ["Si", 0.4764, 0.9818, 0.8077], ["Ca", 0.0987, 0.8248, 0.7123], ["O", 0.4159, 0.8305, 0.5072], ["O", 0.8612, 0.3855, 0.4197], ["O", 0.0221, 0.8551, 0.5965], ["Ca", 0.8679, 0.4321, 0.8359], ["Ca", 0.4131, 0.1813, 0.5699], ["Ca", 0.0384, 0.9713, 0.8044], ["O", 0.6691, 0.7354, 0.8758], ["O", 0.9696, 0.3296, 0.5915], ["O", 0.1303, 0.8154, 0.7759], ["Ca", 0.2498, 0.1626, 0.935], ["O", 0.9729, 0.0787, 0.6204], ["Si", 0.3813, 0.223, 0.8397], ["O", 0.8657, 0.9056, 0.9782], ["Si", 0.0105, 0.9425, 0.6335], ["O", 0.0793, 0.1352, 0.5037], ["O", 0.0479, 0.1505, 0.9153], ["Si", 0.1077, 0.5865, 0.8546], ["O", 0.3689, 0.3331, 0.7176], ["O", 0.2176, 0.6084, 0.5175], ["O", 0.5899, 0.405, 0.731], ["O", 0.3152, 0.2607, 0.7996], ["O", 0.5996, 0.6214, 0.4264], ["O", 0.1499, 0.9469, 0.653], ["O", 0.3872, 0.4144, 0.4248], ["O", 0.0726, 0.4608, 0.8776], ["O", 0.3481, 0.0296, 0.6812], ["O", 0.724, 0.6364, 0.6005], ["O", 0.014, 0.4487, 0.6807], ["O", 0.714, 0.9304, 0.7385], ["Ca", 0.235, 0.5135, 0.4597], ["O", 0.449, 0.5152, 0.6789], ["Ca", 0.3806, 0.6633, 0.5506], ["O", 0.6117, 0.0272, 0.9014], ["O", 0.6811, 0.454, 0.8595], ["O", 0.3014, 0.2621, 0.8763], ["Si", 0.7555, 0.9592, 0.7815], ["Si", 0.6044, 0.1364, 0.9314], ["O", 0.7409, 0.634, 0.5238], ["O", 0.5345, 0.3045, 0.6603], ["O", 0.7353, 0.5599, 0.6843], ["Ca", 0.615, 0.7519, 0.4828], ["O", 0.7873, 0.481, 0.947], ["Ca", 0.9668, 0.6765, 0.7836], ["O", 0.5794, 0.146, 0.6048], ["O", 0.1604, 0.6469, 0.6784], ["O", 0.347, 0.8723, 0.4234], ["Ca", 0.9101, 0.5801, 0.482], ["Ca", 0.5797, 0.6257, 0.7191], ["O", 0.0478, 0.4679, 0.4513], ["Ca", 0.2402, 0.7467, 0.9389], ["O", 0.4242, 0.0105, 0.7657], ["Si", 0.9393, 0.1878, 0.7616], ["O", 0.1225, 0.1239, 0.9881], ["Ca", 0.0929, 0.1481, 0.5696], ["Ca", 0.1848, 0.7947, 0.488], ["O", 0.2255, 0.2442, 0.4538], ["Ca", 0.517, 0.6313, 0.6293], ["O", 0.5047, 0.0484, 0.531], ["Ca", 0.8521, 0.8088, 0.872], ["Ca", 0.7822, 0.0968, 0.5919], ["O", 0.8377, 0.8594, 0.8033], ["O", 0.8803, 0.2409, 0.8695], ["O", 0.0649, 0.114, 0.7574], ["Ca", 0.9852, 0.2534, 0.6608], ["Si", 0.4903, 0.3851, 0.697], ["Ca", 0.2991, 0.7124, 0.804], ["Ca", 0.8232, 0.4787, 0.6337], ["Si", 0.2176, 0.1702, 0.4943], ["O", 0.7631, 0.2303, 0.6454], ["O", 0.6309, 0.6322, 0.9834], ["O", 0.6388, 0.2563, 0.9022], ["O", 0.4784, 0.1648, 0.9522], ["Ca", 0.0264, 0.9751, 0.9447], ["O", 0.2006, 0.5549, 0.9578], ["O", 0.7525, 0.1976, 0.4509], ["Ca", 0.2776, 0.1541, 0.7351], ["Ca", 0.7272, 0.1136, 0.8544], ["Si", 0.876, 0.8505, 0.4736], ["O", 0.7755, 0.9072, 0.5029], ["O", 0.8816, 0.218, 0.7196], ["Ca", 0.131, 0.3235, 0.8224], ["Si", 0.985, 0.1359, 0.8739], ["O", 0.9845, 0.6686, 0.8534], ["O", 0.7991, 0.5535, 0.7879], ["Ca", 0.8008, 0.0491, 0.6927], ["O", 0.5082, 0.3067, 0.8396], ["O", 0.526, 0.9866, 0.46], ["Si", 0.6202, 0.1931, 0.6473], ["O", 0.5436, 0.5499, 0.561], ["Ca", 0.6406, 0.6328, 0.8197], ["O", 0.9728, 0.7757, 0.4995], ["Ca", 0.5135, 0.9445, 0.7105], ["Si", 0.0191, 0.597, 0.6797], ["Ca", 0.0007, 0.5374, 0.9431], ["O", 0.9533, 0.6374, 0.64], ["O", 0.9499, 0.4183, 0.5221], ["O", 0.4534, 0.7549, 0.9434], ["O", 0.1392, 0.5473, 0.8099], ["O", 0.9459, 0.3107, 0.7868], ["Ca", 0.2903, 0.4527, 0.9095], ["O", 0.9656, 0.6613, 0.7183], ["Si", 0.2408, 0.0711, 0.6527], ["Ca", 0.6294, 0.5951, 0.9206], ["O", 0.2274, 0.6491, 0.8738], ["Ca", 0.5384, 0.9203, 0.6188], ["O", 0.237, 0.9534, 0.9518], ["O", 0.256, 0.2529, 0.5323], ["O", 0.2478, 0.5331, 0.6043], ["O", 0.0278, 0.7531, 0.9483], ["Ca", 0.1965, 0.7297, 0.6183], ["O", 0.7166, 0.1281, 0.9619], ["O", 0.7381, 0.9065, 0.6045], ["O", 0.0814, 0.1354, 0.8395], ["O", 0.3356, 0.351, 0.9732], ["O", 0.9419, 0.9429, 0.444], ["O", 0.8296, 0.2156, 0.5391], ["O", 0.7976, 0.7491, 0.4485], ["O", 0.9324, 0.9021, 0.6714], ["O", 0.8397, 0.0871, 0.7842], ["Ca", 0.5155, 0.8561, 0.8907], ["O", 0.911, 0.0057, 0.8733], ["O", 0.7588, 0.4304, 0.5683], ["O", 0.267, 0.1017, 0.6073], ["O", 0.2992, 0.0421, 0.493], ["Ca", 0.8459, 0.795, 0.5634], ["O", 0.1723, 0.1849, 0.6729], ["O", 0.4894, 0.4521, 0.9024], ["Ca", 0.9446, 0.2721, 0.4719], ["Ca", 0.4472, 0.4101, 0.7778], ["O", 0.6318, 0.9934, 0.808], ["O", 0.3958, 0.7719, 0.6037], ["Ca", 0.8116, 0.4433, 0.7326], ["Si", 0.8756, 0.3458, 0.5549], ["O", 0.6111, 0.076, 0.675], ["Ca", 0.6835, 0.0903, 0.4959], ["Si", 0.6873, 0.5628, 0.5612], ["O", 0.4718, 0.6077, 0.7818], ["O", 0.1783, 0.688, 0.4364], ["Ca", 0.2473, 0.4614, 0.6648], ["Ca", 0.8444, 0.2867, 0.9359], ["O", 0.4416, 0.8546, 0.827], ["Si", 0.577, 0.3705, 0.8773], ["O", 0.573, 0.7827, 0.6733]]}, "definitions": "The barrier for holes is the channel's valence edge less the insulator's, and that for electrons is the insulator's conduction edge less the channel's. By our own rule, the glass's valence edge passes over one filled level for every 20 anions, which in oxides usually puts it 0.2 to 0.7 eV under the highest, and with nitrogen can put it further. Its conduction edge passes over up to as many empty levels that are spread over fewer than ten atoms.", "run_times": ["r²SCAN and HSE06 on the channel's crystal in our DFT code (8 atoms): 49 s on 16 vCPUs (AMD EPYC).", "melt, quench and vibrations of the glass with PET-MAD, 6 runs (115 atoms): 1,193 to 2,113 s each on 4 vCPUs (Intel Xeon).", "r²SCAN relaxation of the glass in our DFT code, 6 runs (115 atoms): 186 to 749 s each on 16 vCPUs (AMD EPYC).", "levels of the glass in our DFT code, once with HSE06 and twice with dielectric-dependent PBE0, 6 runs (115 atoms): 310 to 515 s each on 16 vCPUs (AMD EPYC).", "melt and quench of the insulator on the channel with PET-MAD, 10 runs (238 atoms): 510 to 1,295 s each on 16 vCPUs (AMD EPYC, Intel Xeon).", "r²SCAN relaxation of the stack in our DFT code, 10 runs (238 atoms): 265 to 829 s each on 16 vCPUs (AMD EPYC, Intel Xeon)."]}